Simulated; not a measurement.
{"material": "amorphous Hf₀.₉La₀.₁O₁.₉₅ on Si₃Ge", "family": "amorphous insulators on silicon, germanium and other cubic channels", "design": {"channel": "Si3Ge", "host": "Hf", "guest": "La", "share": 0.1, "nitrogen": 0}, "what": "one periodic stack of amorphous Hf₀.₉La₀.₁O₁.₉₅ and Si₃Ge(001), with two interfaces", "formula": "Hf34La4Ge24O90Si64", "method": "A stack is periodic, with two abrupt interfaces on Si₃Ge(001), and has no native oxide, interlayer, hydrogen or fixed charge. The insulator has just enough extra anions to take the electrons of the faces' cut bonds. The channel is an unstrained, ordered cell of eight atoms, and not a random alloy. The insulator was melted and quenched between the faces by the learned potential PET-MAD, with every mass set to 25 u, under restraints that keep the channel whole, its back bonds free of anions, the anions apart and the film unpolarised. Then r²SCAN relaxed it for up to about eight steps at one k-point, with the channel's inner planes held, and lined up the two sides by the potentials at their atoms. The insulator's edges are medians over 6 cells of the glass alone, which PET-MAD quenched and r²SCAN relaxed. They are from PBE0 with 1/ε∞ of exact exchange, in one snapshot of PET-MAD's zero-point and 300 K vibrations. The channel's edges are HSE06's at r²SCAN's lattice, with the valence edge raised as spin–orbit coupling raises r²SCAN's. The code is our DFT code, but for the channel's lattice and spin–orbit shift and the glass's ε∞, which are VASP's.", "check_against_measurements": {"summary": "This method failed its check, against internal photoemission from one group on 12 channels and photoemission from seven groups on silicon. Between channels, a change in the insulator's conduction edge over the channel's valence edge was 0.68 eV off (root mean square), where 0.5 was allowed and predicting no change gives 0.70. A change of insulator was 0.69 eV off for electrons, against 0.64, and 0.87 for holes, against 0.92. Without silica, both were about twice as far off as predicting no change. Against internal photoemission, the conduction edges of insulators other than silica lay 0.5 eV too low on silicon, on average, and 0.5 eV too high on germanium. Barriers for holes were 0.7 eV too high on average, and Al₂O₃'s and HfO₂'s on silicon 0.9 to 2.3 eV too high. Nine of the alloy channels weren't compared, SiGe among them. The channel's gap, which the barrier for electrons subtracts, is unchecked, as are the density, the permittivity and the bonds.", "properties": {}}, "caveats": ["The potential feels no long-range field, and it sets where the ions near the interface end up, and so the interface's dipole. Melting eight pairs again in r²SCAN moved their mean barriers by up to 0.7 eV, and the standard errors leave that out.", "A stack has a gap if r²SCAN gives it over 0.3 eV at its one k-point. The others are averaged in, and the mean is unsound if they are the majority.", "By our own rule, a cell is partly crystallised if its cations' strongest Bragg peak is over half a perfect crystal's. Glassy ones have 0.15 to 0.4 of it, and some lie between.", "The hybrid's gaps of these glasses can miss those of real films by about 2 eV either way. Silica's is 9.9 eV against a measured 8.9 (Afanas'ev and Stesmans, 2000)."], "against_photoemission": "This very pair wasn't compared. In the check's HfO₂ on Si, the insulator's conduction edge over the channel's valence edge is 0.65 eV below the median of 3 series of measurements (whose values span 0.1 eV), and the barrier for holes is 1.12 eV above the median of 6 series of measurements (whose values span 0.6 eV). In the check's Hf₀.₉Si₀.₁O₂ on Si, the insulator's conduction edge over the channel's valence edge is 0.25 eV below one group's measured value, and the barrier for holes is 0.63 eV above one group's measured value. This design may miss by another amount.", "this_stack": {"electron_barrier_ev": 1.864, "hole_barrier_ev": 3.297, "r2scan_gap_at_one_k_point_ev": 0.821}, "mean_of_all_stacks": {"electron_barrier_ev": 1.855, "hole_barrier_ev": 3.307, "percent_with_a_gap": 100.0}, "partly_crystallised": false, "strongest_bragg_peak_of_the_cations": 0.319, "mean_atom_of_the_channel_faces": {"bonds_to_insulator_anions": 2.125, "bonds_to_insulator_cations": 0.0, "bonds_along_the_face": 0.0, "share_with_under_four_bonds": 0.062}, "largest_force_left_ev_angstrom": 0.092, "quench_ps": 13.8, "structure_from_learned_potential": {"lattice_angstrom": [[10.99, 0.0, 0.0], [0.0, 10.99, 0.0], [0.0, 0.0, 30.851]], "sites_fractional": [["Si", 0.9595, 0.9807, 0.4538], ["Si", 0.2644, 0.2723, 0.4468], ["Si", 0.0247, 0.5483, 0.4478], ["Si", 0.2327, 0.7472, 0.4428], ["Si", 0.5113, 0.0203, 0.4526], ["Si", 0.7276, 0.2172, 0.4446], ["Si", 0.4638, 0.4731, 0.4345], ["Si", 0.771, 0.758, 0.4492], ["Ge", 0.1145, 0.3794, 0.4062], ["Si", 0.3741, 0.1265, 0.4046], ["Ge", 0.1102, 0.8832, 0.404], ["Si", 0.3705, 0.6347, 0.3993], ["Ge", 0.6276, 0.3697, 0.4015], ["Si", 0.8715, 0.1183, 0.4019], ["Ge", 0.6186, 0.8698, 0.4081], ["Si", 0.8827, 0.6377, 0.3997], ["Si", 0.9976, 0.2484, 0.3588], ["Ge", 0.2481, 0.0029, 0.3586], ["Si", 0.0016, 0.7558, 0.3546], ["Ge", 0.2455, 0.4967, 0.3567], ["Si", 0.4955, 0.246, 0.3565], ["Ge", 0.7449, 0.9931, 0.3575], ["Si", 0.5033, 0.7519, 0.3573], ["Ge", 0.7544, 0.5049, 0.3575], ["Si", 0.1236, 0.1264, 0.3117], ["Si", 0.3764, 0.3736, 0.3117], ["Si", 0.1236, 0.6264, 0.3117], ["Si", 0.3764, 0.8736, 0.3117], ["Si", 0.6236, 0.1264, 0.3117], ["Si", 0.8764, 0.3736, 0.3117], ["Si", 0.6236, 0.6264, 0.3117], ["Si", 0.8764, 0.8736, 0.3117], ["Si", 0.9986, 0.0014, 0.2682], ["Si", 0.2514, 0.2486, 0.2682], ["Si", 0.9986, 0.5014, 0.2682], ["Si", 0.2514, 0.7486, 0.2682], ["Si", 0.4986, 0.0014, 0.2682], ["Si", 0.7514, 0.2486, 0.2682], ["Si", 0.4986, 0.5014, 0.2682], ["Si", 0.7514, 0.7486, 0.2682], ["Ge", 0.1236, 0.3736, 0.2236], ["Si", 0.3764, 0.1264, 0.2236], ["Ge", 0.1236, 0.8736, 0.2236], ["Si", 0.3764, 0.6264, 0.2236], ["Ge", 0.6236, 0.3736, 0.2236], ["Si", 0.8764, 0.1264, 0.2236], ["Ge", 0.6236, 0.8736, 0.2236], ["Si", 0.8764, 0.6264, 0.2236], ["Si", 0.9986, 0.2486, 0.1781], ["Ge", 0.2514, 0.0014, 0.1781], ["Si", 0.9986, 0.7486, 0.1781], ["Ge", 0.2514, 0.5014, 0.1781], ["Si", 0.4986, 0.2486, 0.1781], ["Ge", 0.7514, 0.0014, 0.1781], ["Si", 0.4986, 0.7486, 0.1781], ["Ge", 0.7514, 0.5014, 0.1781], ["Si", 0.1236, 0.1264, 0.1336], ["Si", 0.3764, 0.3736, 0.1336], ["Si", 0.1236, 0.6264, 0.1336], ["Si", 0.3764, 0.8736, 0.1336], ["Si", 0.6236, 0.1264, 0.1336], ["Si", 0.8764, 0.3736, 0.1336], ["Si", 0.6236, 0.6264, 0.1336], ["Si", 0.8764, 0.8736, 0.1336], ["Si", 0.0111, 0.9912, 0.0892], ["Si", 0.2471, 0.2521, 0.0866], ["Si", 0.0009, 0.5045, 0.0865], ["Si", 0.2493, 0.7466, 0.0906], ["Si", 0.5026, 0.0054, 0.0902], ["Si", 0.7569, 0.2407, 0.0907], ["Si", 0.5114, 0.4886, 0.0927], ["Si", 0.7571, 0.7454, 0.0877], ["Ge", 0.1255, 0.3851, 0.037], ["Si", 0.3758, 0.121, 0.0447], ["Ge", 0.1091, 0.8426, 0.0408], ["Si", 0.3911, 0.6232, 0.0541], ["Ge", 0.6034, 0.3354, 0.0487], ["Si", 0.9002, 0.1312, 0.0474], ["Ge", 0.6378, 0.8881, 0.0463], ["Si", 0.873, 0.6162, 0.0385], ["Si", 0.0008, 0.2535, 0.9932], ["Ge", 0.2851, 0.9438, 0.0057], ["Si", 0.9641, 0.7322, 0.9791], ["Ge", 0.3001, 0.5078, 0.9965], ["Si", 0.447, 0.2407, 0.9869], ["Ge", 0.7945, 0.9961, 0.9989], ["Si", 0.5065, 0.753, 0.0123], ["Ge", 0.7449, 0.4446, 0.0023], ["O", 0.0925, 0.4792, 0.8678], ["O", 0.1414, 0.492, 0.7233], ["O", 0.271, 0.7385, 0.5561], ["O", 0.1443, 0.6348, 0.4577], ["Hf", 0.1299, 0.975, 0.6192], ["O", 0.2655, 0.1938, 0.752], ["O", 0.2508, 0.0726, 0.6555], ["O", 0.6389, 0.4717, 0.8226], ["Hf", 0.6077, 0.7728, 0.7246], ["O", 0.4674, 0.9837, 0.5006], ["O", 0.2642, 0.9619, 0.9475], ["O", 0.0423, 0.3086, 0.5685], ["O", 0.1158, 0.148, 0.9949], ["O", 0.1634, 0.8805, 0.7381], ["Hf", 0.8632, 0.7914, 0.8115], ["La", 0.3243, 0.7903, 0.9066], ["La", 0.8873, 0.1532, 0.6679], ["Hf", 0.8456, 0.6069, 0.5388], ["Hf", 0.9257, 0.4249, 0.604], ["Hf", 0.5028, 0.4884, 0.9246], ["Hf", 0.151, 0.6902, 0.5994], ["O", 0.9711, 0.7003, 0.7675], ["Hf", 0.0335, 0.296, 0.8664], ["O", 0.0211, 0.575, 0.577], ["Hf", 0.3382, 0.898, 0.538], ["O", 0.5773, 0.8465, 0.6673], ["O", 0.876, 0.6163, 0.8427], ["O", 0.0128, 0.255, 0.9354], ["O", 0.393, 0.5601, 0.8583], ["O", 0.1958, 0.2027, 0.8783], ["O", 0.9465, 0.8166, 0.8689], ["O", 0.9877, 0.0379, 0.5032], ["O", 0.176, 0.7006, 0.8627], ["Hf", 0.4056, 0.9136, 0.6596], ["O", 0.3475, 0.5838, 0.9458], ["Hf", 0.6016, 0.0457, 0.5974], ["O", 0.9856, 0.4319, 0.7794], ["O", 0.9357, 0.9492, 0.7759], ["O", 0.659, 0.2043, 0.8807], ["Hf", 0.8744, 0.9783, 0.8964], ["O", 0.7833, 0.5074, 0.7487], ["O", 0.7446, 0.0673, 0.5459], ["Hf", 0.5915, 0.9295, 0.8342], ["O", 0.2772, 0.9869, 0.8083], ["O", 0.9958, 0.0778, 0.5905], ["Hf", 0.9825, 0.8405, 0.7243], ["O", 0.4261, 0.4773, 0.7039], ["O", 0.7731, 0.9746, 0.6202], ["O", 0.9368, 0.4214, 0.6702], ["O", 0.5698, 0.1987, 0.9607], ["O", 0.0566, 0.2002, 0.7143], ["O", 0.4869, 0.9904, 0.8836], ["O", 0.6469, 0.6174, 0.6889], ["La", 0.545, 0.1155, 0.7296], ["Hf", 0.3356, 0.8481, 0.7696], ["O", 0.577, 0.2115, 0.5748], ["Hf", 0.186, 0.0589, 0.7145], ["O", 0.0425, 0.9958, 0.9153], ["O", 0.7817, 0.8203, 0.7258], ["O", 0.7814, 0.2811, 0.8043], ["Hf", 0.238, 0.5503, 0.827], ["Hf", 0.2639, 0.1628, 0.8173], ["O", 0.7357, 0.6701, 0.4889], ["O", 0.0274, 0.9796, 0.6778], ["O", 0.4256, 0.3933, 0.981], ["O", 0.4029, 0.8299, 0.9856], ["Hf", 0.5925, 0.488, 0.73], ["O", 0.7727, 0.1153, 0.7301], ["O", 0.9646, 0.694, 0.6823], ["O", 0.5362, 0.6286, 0.7643], ["Hf", 0.1249, 0.3287, 0.7553], ["O", 0.8795, 0.6466, 0.9387], ["Hf", 0.0158, 0.6476, 0.8882], ["O", 0.6167, 0.125, 0.4571], ["Hf", 0.8241, 0.1033, 0.792], ["Hf", 0.7948, 0.263, 0.9196], ["O", 0.2031, 0.2198, 0.4906], ["Hf", 0.2959, 0.5948, 0.706], ["Hf", 0.5956, 0.2879, 0.8223], ["O", 0.8016, 0.4301, 0.5488], ["O", 0.4617, 0.9282, 0.5892], ["O", 0.0849, 0.7147, 0.948], ["O", 0.5944, 0.6787, 0.9783], ["O", 0.8133, 0.7832, 0.5614], ["O", 0.2269, 0.6025, 0.6482], ["O", 0.4417, 0.7954, 0.8341], ["O", 0.7028, 0.8723, 0.9028], ["O", 0.5272, 0.0751, 0.6555], ["O", 0.2513, 0.8426, 0.6329], ["Hf", 0.5422, 0.6368, 0.8295], ["O", 0.8626, 0.8709, 0.4672], ["O", 0.0283, 0.8351, 0.5965], ["Hf", 0.9543, 0.5415, 0.7193], ["O", 0.2929, 0.8329, 0.4785], ["O", 0.6338, 0.0975, 0.802], ["O", 0.857, 0.3309, 0.9818], ["O", 0.8192, 0.265, 0.6094], ["O", 0.9545, 0.5399, 0.4924], ["O", 0.5958, 0.6307, 0.8939], ["La", 0.7775, 0.7448, 0.6399], ["Hf", 0.7134, 0.7191, 0.9315], ["O", 0.2767, 0.6605, 0.7754], ["O", 0.3692, 0.3792, 0.458], ["O", 0.7995, 0.0804, 0.9476], ["O", 0.8665, 0.3832, 0.8767], ["O", 0.2154, 0.0264, 0.5592], ["O", 0.6806, 0.7609, 0.818], ["O", 0.2446, 0.3795, 0.8042], ["O", 0.6781, 0.4418, 0.9467], ["O", 0.5298, 0.9013, 0.7683], ["O", 0.3652, 0.989, 0.7203], ["Hf", 0.1637, 0.1108, 0.9351], ["O", 0.8657, 0.8534, 0.9714], ["Hf", 0.4846, 0.164, 0.9017], ["Hf", 0.7356, 0.2583, 0.5509], ["Hf", 0.0945, 0.1641, 0.5383], ["O", 0.784, 0.9625, 0.8348], ["O", 0.4895, 0.3534, 0.8862], ["O", 0.5652, 0.3155, 0.7569], ["O", 0.3894, 0.7621, 0.708], ["Hf", 0.8733, 0.9519, 0.5638], ["O", 0.8057, 0.573, 0.6066], ["Hf", 0.8279, 0.4607, 0.8117], ["O", 0.4359, 0.1916, 0.8335], ["O", 0.8955, 0.1514, 0.8707], ["O", 0.0659, 0.214, 0.8078], ["O", 0.3488, 0.1931, 0.9474], ["O", 0.788, 0.265, 0.488]]}, "structure_after_r2scan": {"lattice_angstrom": [[10.99, 0.0, 0.0], [0.0, 10.99, 0.0], [0.0, 0.0, 30.851]], "sites_fractional": [["Si", 0.9515, 0.982, 0.4517], ["Si", 0.2578, 0.2701, 0.4464], ["Si", 0.0196, 0.5475, 0.4462], ["Si", 0.2232, 0.7468, 0.4416], ["Si", 0.5055, 0.0198, 0.4512], ["Si", 0.7198, 0.2178, 0.4436], ["Si", 0.4502, 0.4684, 0.4303], ["Si", 0.767, 0.7573, 0.4471], ["Ge", 0.1095, 0.3784, 0.406], ["Si", 0.3695, 0.1265, 0.4044], ["Ge", 0.104, 0.8845, 0.4032], ["Si", 0.3662, 0.6393, 0.3994], ["Ge", 0.622, 0.372, 0.4013], ["Si", 0.866, 0.1217, 0.4015], ["Ge", 0.6131, 0.869, 0.408], ["Si", 0.8801, 0.6377, 0.3987], ["Si", 0.9957, 0.2472, 0.3579], ["Ge", 0.2462, 0.0016, 0.3579], ["Si", 0.9995, 0.7547, 0.3538], ["Ge", 0.2446, 0.4949, 0.3569], ["Si", 0.4931, 0.2444, 0.3561], ["Ge", 0.7433, 0.9919, 0.3574], ["Si", 0.5016, 0.7505, 0.3564], ["Ge", 0.7524, 0.5037, 0.357], ["Si", 0.1236, 0.1264, 0.3117], ["Si", 0.3764, 0.3736, 0.3117], ["Si", 0.1236, 0.6264, 0.3117], ["Si", 0.3764, 0.8736, 0.3117], ["Si", 0.6236, 0.1264, 0.3117], ["Si", 0.8764, 0.3736, 0.3117], ["Si", 0.6236, 0.6264, 0.3117], ["Si", 0.8764, 0.8736, 0.3117], ["Si", 0.9986, 0.0014, 0.2682], ["Si", 0.2514, 0.2486, 0.2682], ["Si", 0.9986, 0.5014, 0.2682], ["Si", 0.2514, 0.7486, 0.2682], ["Si", 0.4986, 0.0014, 0.2682], ["Si", 0.7514, 0.2486, 0.2682], ["Si", 0.4986, 0.5014, 0.2682], ["Si", 0.7514, 0.7486, 0.2682], ["Ge", 0.1236, 0.3736, 0.2236], ["Si", 0.3764, 0.1264, 0.2236], ["Ge", 0.1236, 0.8736, 0.2236], ["Si", 0.3764, 0.6264, 0.2236], ["Ge", 0.6236, 0.3736, 0.2236], ["Si", 0.8764, 0.1264, 0.2236], ["Ge", 0.6236, 0.8736, 0.2236], ["Si", 0.8764, 0.6264, 0.2236], ["Si", 0.9986, 0.2486, 0.1781], ["Ge", 0.2514, 0.0014, 0.1781], ["Si", 0.9986, 0.7486, 0.1781], ["Ge", 0.2514, 0.5014, 0.1781], ["Si", 0.4986, 0.2486, 0.1781], ["Ge", 0.7514, 0.0014, 0.1781], ["Si", 0.4986, 0.7486, 0.1781], ["Ge", 0.7514, 0.5014, 0.1781], ["Si", 0.1236, 0.1264, 0.1336], ["Si", 0.3764, 0.3736, 0.1336], ["Si", 0.1236, 0.6264, 0.1336], ["Si", 0.3764, 0.8736, 0.1336], ["Si", 0.6236, 0.1264, 0.1336], ["Si", 0.8764, 0.3736, 0.1336], ["Si", 0.6236, 0.6264, 0.1336], ["Si", 0.8764, 0.8736, 0.1336], ["Si", 0.0089, 0.9936, 0.089], ["Si", 0.2479, 0.251, 0.0862], ["Si", 0.0003, 0.5048, 0.0867], ["Si", 0.2484, 0.7473, 0.091], ["Si", 0.5046, 0.0042, 0.0897], ["Si", 0.753, 0.2444, 0.0908], ["Si", 0.5098, 0.4891, 0.0926], ["Si", 0.7565, 0.7459, 0.0879], ["Ge", 0.122, 0.3836, 0.0369], ["Si", 0.377, 0.1198, 0.044], ["Ge", 0.1111, 0.8461, 0.041], ["Si", 0.3909, 0.6256, 0.0547], ["Ge", 0.6028, 0.3401, 0.0468], ["Si", 0.896, 0.1366, 0.0486], ["Ge", 0.6388, 0.8857, 0.0449], ["Si", 0.8745, 0.6207, 0.0384], ["Si", 0.9936, 0.2553, 0.9929], ["Ge", 0.2824, 0.947, 0.0066], ["Si", 0.9719, 0.7442, 0.9819], ["Ge", 0.2951, 0.5078, 0.9993], ["Si", 0.4537, 0.2431, 0.9885], ["Ge", 0.7994, 0.9956, 0.0011], ["Si", 0.5032, 0.7539, 0.0112], ["Ge", 0.745, 0.4516, 0.0026], ["O", 0.07, 0.4795, 0.8668], ["O", 0.1218, 0.4918, 0.7237], ["O", 0.2651, 0.738, 0.5552], ["O", 0.1393, 0.6325, 0.4575], ["Hf", 0.1106, 0.9701, 0.6185], ["O", 0.2455, 0.195, 0.751], ["O", 0.2321, 0.0678, 0.6544], ["O", 0.6202, 0.4777, 0.8203], ["Hf", 0.5874, 0.7744, 0.72], ["O", 0.4594, 0.9812, 0.499], ["O", 0.2559, 0.9636, 0.9484], ["O", 0.0325, 0.3049, 0.5684], ["O", 0.1031, 0.1436, 0.9946], ["O", 0.1398, 0.8834, 0.7397], ["Hf", 0.8424, 0.7947, 0.8172], ["La", 0.298, 0.7817, 0.9107], ["La", 0.8688, 0.1502, 0.6687], ["Hf", 0.8398, 0.6036, 0.537], ["Hf", 0.9149, 0.4228, 0.6037], ["Hf", 0.4891, 0.4875, 0.9259], ["Hf", 0.1419, 0.6873, 0.5969], ["O", 0.9378, 0.7025, 0.7706], ["Hf", 0.0162, 0.2936, 0.8686], ["O", 0.0124, 0.5711, 0.5745], ["Hf", 0.3263, 0.8993, 0.5363], ["O", 0.5549, 0.8421, 0.6623], ["O", 0.8444, 0.6195, 0.851], ["O", 0.012, 0.2607, 0.9364], ["O", 0.3683, 0.5572, 0.8537], ["O", 0.1866, 0.2097, 0.8782], ["O", 0.9445, 0.8182, 0.8693], ["O", 0.9789, 0.0381, 0.5014], ["O", 0.1595, 0.6977, 0.862], ["Hf", 0.3856, 0.915, 0.6575], ["O", 0.3307, 0.5789, 0.9462], ["Hf", 0.5873, 0.0462, 0.5964], ["O", 0.9666, 0.4357, 0.7802], ["O", 0.9041, 0.9467, 0.7781], ["O", 0.6442, 0.206, 0.878], ["Hf", 0.8702, 0.9737, 0.9006], ["O", 0.7655, 0.506, 0.7495], ["O", 0.7309, 0.0669, 0.5444], ["Hf", 0.5701, 0.9322, 0.8303], ["O", 0.2638, 0.9928, 0.8062], ["O", 0.981, 0.0736, 0.5887], ["Hf", 0.9557, 0.8405, 0.7262], ["O", 0.4085, 0.4825, 0.705], ["O", 0.7581, 0.9718, 0.6179], ["O", 0.9196, 0.4199, 0.6705], ["O", 0.5728, 0.2146, 0.9568], ["O", 0.0381, 0.1982, 0.7137], ["O", 0.4854, 0.9907, 0.8835], ["O", 0.6332, 0.6167, 0.6881], ["La", 0.5284, 0.1181, 0.7287], ["Hf", 0.3164, 0.8492, 0.7687], ["O", 0.5653, 0.2127, 0.5741], ["Hf", 0.1676, 0.0575, 0.7141], ["O", 0.043, 0.0061, 0.9104], ["O", 0.7601, 0.8306, 0.7178], ["O", 0.763, 0.2862, 0.8055], ["Hf", 0.2132, 0.5503, 0.8245], ["Hf", 0.247, 0.1677, 0.8167], ["O", 0.7315, 0.6685, 0.4867], ["O", 0.0082, 0.9752, 0.6773], ["O", 0.4179, 0.3936, 0.9821], ["O", 0.3954, 0.8301, 0.9863], ["Hf", 0.5768, 0.4917, 0.7305], ["O", 0.7589, 0.1241, 0.7321], ["O", 0.9475, 0.6933, 0.6847], ["O", 0.5216, 0.6359, 0.763], ["Hf", 0.1034, 0.3273, 0.7551], ["O", 0.883, 0.6546, 0.9435], ["Hf", 0.0023, 0.6476, 0.8903], ["O", 0.6127, 0.1222, 0.4569], ["Hf", 0.8042, 0.1061, 0.7952], ["Hf", 0.7726, 0.2565, 0.9202], ["O", 0.1966, 0.2169, 0.4902], ["Hf", 0.276, 0.5956, 0.7053], ["Hf", 0.5776, 0.2949, 0.8216], ["O", 0.7915, 0.4289, 0.5485], ["O", 0.4441, 0.9341, 0.5884], ["O", 0.0882, 0.722, 0.9472], ["O", 0.5829, 0.6763, 0.976], ["O", 0.8021, 0.7813, 0.559], ["O", 0.2098, 0.5991, 0.6468], ["O", 0.418, 0.7999, 0.8309], ["O", 0.7208, 0.8493, 0.9132], ["O", 0.516, 0.0764, 0.6549], ["O", 0.2349, 0.8389, 0.6318], ["Hf", 0.5155, 0.6406, 0.8282], ["O", 0.8564, 0.8711, 0.4658], ["O", 0.0149, 0.8288, 0.5946], ["Hf", 0.9336, 0.5387, 0.7193], ["O", 0.2789, 0.8345, 0.4777], ["O", 0.6167, 0.0984, 0.8009], ["O", 0.8472, 0.3308, 0.9805], ["O", 0.8085, 0.2633, 0.6088], ["O", 0.9489, 0.5351, 0.4909], ["O", 0.5651, 0.6304, 0.8921], ["La", 0.7643, 0.7455, 0.6377], ["Hf", 0.7061, 0.6857, 0.9287], ["O", 0.255, 0.6622, 0.7735], ["O", 0.3613, 0.3795, 0.4578], ["O", 0.7912, 0.0804, 0.9493], ["O", 0.8484, 0.3809, 0.878], ["O", 0.2017, 0.0234, 0.5588], ["O", 0.659, 0.7652, 0.8204], ["O", 0.225, 0.3772, 0.803], ["O", 0.6726, 0.464, 0.9463], ["O", 0.5141, 0.903, 0.7651], ["O", 0.3467, 0.9895, 0.719], ["Hf", 0.1611, 0.1159, 0.9355], ["O", 0.8974, 0.878, 0.9738], ["Hf", 0.4735, 0.1651, 0.9002], ["Hf", 0.7244, 0.2569, 0.5502], ["Hf", 0.0851, 0.1616, 0.5375], ["O", 0.7622, 0.9646, 0.8408], ["O", 0.4797, 0.3583, 0.885], ["O", 0.5459, 0.3173, 0.7564], ["O", 0.37, 0.7637, 0.7066], ["Hf", 0.859, 0.9507, 0.5612], ["O", 0.8007, 0.5727, 0.6057], ["Hf", 0.8112, 0.4641, 0.814], ["O", 0.4199, 0.1931, 0.8337], ["O", 0.8787, 0.1519, 0.8734], ["O", 0.0455, 0.214, 0.8084], ["O", 0.3503, 0.1923, 0.949], ["O", 0.7784, 0.2656, 0.4875]]}, "definitions": "The barrier for holes is the channel's valence edge less the insulator's, and that for electrons is the insulator's conduction edge less the channel's. By our own rule, the glass's valence edge passes over one filled level for every 20 anions, which in oxides usually puts it 0.2 to 0.7 eV under the highest, and with nitrogen can put it further. Its conduction edge passes over up to as many empty levels that are spread over fewer than ten atoms.", "run_times": ["r²SCAN and HSE06 on the channel's crystal in our DFT code (8 atoms): 120 s on 16 vCPUs (Intel Xeon).", "melt, quench and vibrations of the glass with PET-MAD, 6 runs (106 atoms): 1,339 to 1,938 s each on 4 vCPUs (AMD EPYC).", "r²SCAN relaxation of the glass in our DFT code, 6 runs (106 atoms): 173 to 441 s each on 16 vCPUs (AMD EPYC, Intel Xeon).", "levels of the glass in our DFT code, once with HSE06 and twice with dielectric-dependent PBE0, 6 runs (106 atoms): 516 to 2,639 s each on 16 vCPUs (AMD EPYC, Intel Xeon).", "melt and quench of the insulator on the channel with PET-MAD, 10 runs (216 atoms): 539 to 1,127 s each on 16 vCPUs (AMD EPYC, Intel Xeon).", "r²SCAN relaxation of the stack in our DFT code, 10 runs (216 atoms): 195 to 488 s each on 16 vCPUs (AMD EPYC, Intel Xeon)."]}